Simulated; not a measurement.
{"formula": "KPH4", "space_group": "Cmcm", "property": "refractive index and optical absorption", "method": {"name": "r²SCAN by independent particles, moved to HSE06's gap, without excitons, local fields, phonons or spin–orbit coupling", "program": "dft", "known_error": "In our tests on 54 crystals with direct gaps over 1.2 eV, it missed the refractive index measured below the gap by 3% on average, while Abbe numbers were about a quarter too high, and absorption near the edge was often only half the measured."}, "notes": ["The onsets share the error of HSE06's gap. In our tests on 150 semiconductors to which it gave 1 to 4 eV, HSE06 missed the measured gap by 0.3 eV on average, and was up to about 1 eV too narrow in ionic ones.", "The remaining notes are on the crystal's structure and ground state.", "The gap in r²SCAN is typically 20 to 30% too narrow, by our tests."], "structure": {"cell": {"a": 6.237, "b": 9.731, "c": 6.735}, "sites": [["K", "4c", 0, 0.1917, 0.25], ["P", "4c", 0, 0.8157, 0.25], ["H", "8f", 0, 0.4671, 0.5287], ["H", "8g", 0.1652, 0.917, 0.25]], "relaxed_in": "r²SCAN", "starting_structure": "a calculated one from the Alexandria database"}, "values": {"refractive_index_at_long_wavelengths": 1.68, "electronic_permittivity": 2.82, "refractive_index_at_589_nm": 1.74, "refractive_index_at_589_nm_by_polarisation": {"along a": 1.72, "along b": 1.72, "along c": 1.77}, "birefringence_at_long_wavelengths": 0.034, "birefringence_at_589_nm": 0.057, "abbe_number": 16, "onset_of_direct_absorption_at_1_per_μm_eV": 3.45, "onset_above_band_gap_eV": 0.31, "onset_of_direct_absorption_at_10_per_μm_eV": 4.56, "direct_absorption_at_589_nm_per_μm": 0, "efficiency_of_an_ideal_solar_cell_0.5_μm_thick_by_direct_absorption_percent": 1.3}, "ground_state": {"method": "r²SCAN", "program": "dft", "energy_above_hull_meV_per_atom": 30, "magnetic_order": "none"}, "notes_on_the_results": {"notes": ["Every transition is moved up by 0.52 eV, which makes the least direct gap 3.39 eV, as in HSE06. The band gap in HSE06 is 3.14 eV, and without phonons nothing is absorbed between the two.", "The transition across r²SCAN's least direct gap, at Γ, is forbidden or nearly so: its Kane energy 2|p|²/m is under 0.01 eV. The first transition at that point whose mean Kane energy is 1 eV or more lies 0.89 eV higher.", "Some polarisation reaches 1 per μm at 3.44 eV, and at 4.13 eV all of them do, a spread of 0.69 eV. By axis, it is first reached at 3.95 eV along a, 4.13 eV along b and 3.44 eV along c.", "Up to 10 eV, the mean ε₂, smoothed by 0.1 eV, has peaks of 2.0 at 5.6 eV, 4.7 at 7.0 eV and 2.9 at 9.1 eV.", "Sunlight (AM1.5G) offers 1.2 mA/cm² above the band gap of 3.14 eV, of which a film 500 nm thick on a mirror, with no reflection at its front, absorbs 0.5 by direct transitions. With only the radiative loss of a perfect absorber with that gap, a film's efficiency would be 1.3%."]}, "run_times": {"this_property": ["HSE06 single point with band energies (12 atoms, 48 k-points, bands at 1 k-point): 10 s on 16 vCPUs (Intel Xeon).", "r²SCAN single point with independent-particle optics (12 atoms, 96 k-points, 48-point k-mesh for the optics, 60 bands, k·p interpolation between the k-points): 35 s on 4 vCPUs (Intel Xeon).", "r²SCAN single point with independent-particle optics (12 atoms, 96 k-points, 1 k-point for the optics, 21 empty bands): 11 s on 4 vCPUs (Intel Xeon).", "Together these used 5.7 vCPU-minutes."]}}